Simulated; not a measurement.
{"formula": "Ca2BiCrO6", "space_group": "Cmc2_1", "property": "relaxed structure and formation energy", "method": {"name": "r²SCAN+U (U = 1 eV on Cr)", "program": "dft", "known_error": "On oxides and halides with a U in our tests, it missed measured formation enthalpies by 0.03 eV per atom and volumes by 1% on average. Its competing phases and elements may have used any of our builds. Put on one zero, their energies agreed within 0.13 meV per atom in nine of ten, but about one magnetic run in fifty ended in another state."}, "notes": ["The values with spin–orbit coupling rest on a further run, with no atom moved and the spins started along c. All the others leave it out. In our tests on four compounds of Pb, formation energies lay 0.12 eV per atom below measured enthalpies on average without the coupling, and 0.03 below with it.", "The hull is built from a list of measured and predicted phases of these elements, in the same method. Most of those were relaxed by a learned potential and then loosely by DFT, which in a few left the potential's cell as it was.", "The energies of the metals with a U, and of O₂, F₂ and Cl₂, each have a shift that is fitted to measured formation enthalpies.", "A label such as O1 counts that element's sites, in the structure's order.", "The formation energy is relative to fcc Ca, rhombohedral Bi, Cr's fitted energy and O₂'s fitted energy.", "Our list of phases has no other structure of this formula, so none was compared.", "r²SCAN+U can choose the wrong magnetic order, or give one to a crystal that really has none."], "caution": "Some of these results are doubtful; see the notes after them.", "structure": {"cell": {"a": 8.881, "b": 11.819, "c": 5.537}, "sites": [["Ca", "8b", 0.1955, 0.105, 0], ["Bi", "4a", 0, 0.4088, 0.0163], ["Cr", "4a", 0, 0.1851, 0.4521], ["O", "4a", 0, 0.0508, 0.3339], ["O", "4a", 0, 0.1827, 0.758], ["O", "8b", 0.1519, 0.4951, 0.7538], ["O", "8b", 0.1526, 0.2484, 0.3246]], "relaxed_in": "r²SCAN+U (U = 1 eV on Cr)", "before_relaxation": {"source": "a calculated one from the Open Quantum Materials Database", "space_group": "Cmc2_1", "cell": {"a": 8.835, "b": 11.676, "c": 5.547}, "sites": [["Ca", "8b", 0.1952, 0.1039, 0], ["Bi", "4a", 0, 0.406, 0.0181], ["Cr", "4a", 0, 0.1859, 0.455], ["O", "4a", 0, 0.0465, 0.3451], ["O", "4a", 0, 0.1889, 0.7649], ["O", "8b", 0.1541, 0.4939, 0.7559], ["O", "8b", 0.1546, 0.249, 0.3184]]}}, "values": {"formation_energy_eV_per_atom": -2.439, "energy_above_hull_meV_per_atom": 0, "band_gap_eV": 0.73, "gap_is_direct": true, "least_direct_gap_eV": 0.73, "density_g_per_cm3": 5.0, "volume_Å3_per_atom": 14.53, "magnetic_order": "ferromagnetic", "kind_of_order_is_decided_in_this_method": false, "net_moment_μB_per_formula_unit": 1.0, "formation_energy_with_spin_orbit_eV_per_atom": -2.396, "band_gap_with_spin_orbit_eV": 0.74, "dimensions_of_bonding": 3, "is_polar": true, "nearest_neighbours_Å": {"Cr–O": 1.69, "Bi–O": 2.2, "Ca–O": 2.28}, "neighbours": {"Ca": "7 O at 2.28 to 2.69 Å", "Bi": "7 O (4 at 2.20 to 2.23 and 3 at 2.89 to 3.03 Å)", "Cr": "4 O (1 at 1.69, 2 at 1.70 and 1 at 1.72 Å) [CrO₄ tetrahedron, angles 104 to 115°]", "O1": "1 Cr at 1.72 Å and 4 Ca (2 at 2.62 and 2 at 2.69 Å)", "O2 and O4": "1 Cr at 1.69 to 1.70 Å, 2 Ca at 2.38 to 2.50 Å and 1 Bi at 2.89 to 3.03 Å", "O3": "2 Bi at 2.20 and 2.23 Å and 2 Ca at 2.28 and 2.32 Å"}, "shortest_distances_of_other_pairs_Å": {"Ca–Cr": 3.19, "Ca–Ca": 3.47, "Bi–Bi": 3.51, "Ca–Bi": 3.56, "Bi–Cr": 3.58}, "lowest_mixture_of_other_formulas": [{"formula": "CaCrO4", "space_group": "I4_1/amd", "share_of_atoms": 0.4, "formation_energy_eV_per_atom": -2.456, "structure_is_from": "the Materials Project"}, {"formula": "CaBi2O4", "space_group": "C2/c", "share_of_atoms": 0.35, "formation_energy_eV_per_atom": -1.959, "structure_is_from": "the Materials Project"}, {"formula": "CaO", "space_group": "Fm-3m", "share_of_atoms": 0.133, "formation_energy_eV_per_atom": -3.293, "structure_is_from": "the Materials Project"}, {"formula": "CaCr2O4", "space_group": "Pnma", "share_of_atoms": 0.117, "formation_energy_eV_per_atom": -2.708, "structure_is_from": "the Materials Project"}], "energy_above_that_mixture_meV_per_atom": -16}, "notes_on_the_results": {"notes": ["DFT reaches this structure both by itself and after a learned potential has taken the relaxation's first steps. No distortion of lower symmetry was looked for, except any that an order of spins or orbitals brings, so the crystal may be unstable against one.", "The lowest orders that were compared lie within 1 meV per magnetic atom of each other, so in this method the crystal would order only below about 10 K, if at all, unless other pairs of spins couple more strongly.", "Through its 7 O, Ca shares a face with 1 Ca, edges with 2 Ca, 3 Bi and 1 Cr, and corners with 4 Ca, 1 Bi and 3 Cr. Through its 7 O, Bi shares edges with 6 Ca, 2 Bi and 1 Cr, and corners with 2 Ca and 1 Cr. Through its 4 O, Cr shares edges with 2 Ca and 1 Bi, and corners with 6 Ca and 1 Bi.", "The relaxed crystal is itself among the listed phases, one from OQMD.", "The magnetic order is undecided, since the lowest states are too close to rank with confidence.", "The gap depends on the order: in r²SCAN+U and on the same k-points, another state, with opposed spins and no net moment, has a gap that is 0.06 eV wider.", "Occupations of the d shells' natural orbitals, out of 1 for each spin, with U = 1 eV on Cr: Cr, majority 0.97, 0.44, 0.42 × 2, 0.38 and minority 0.38, 0.37 × 2, 0.33, 0.25.", "The electrons with a U may settle in several states, and this is the lowest that a search found in this cell.", "The band gap is direct, at the zone-boundary point k = (0, 1, 0). Both edges of the gap belong to the majority spin. Here k is in the reciprocal axes of the conventional cell.", "Spin–orbit coupling changes the gap by at most a third, and on average narrows the direct gaps by under a third of the least one, so the bands are taken not to be inverted by it.", "In our tests on oxides of tetravalent or pentavalent Cr, so narrow a gap in r²SCAN with a U was typically a quarter of HSE06's. So it may be several times too narrow, though the only one that we could set against measurement was too wide."]}, "run_times": {"relaxation_and_ground_state": ["The learned potential PET-OMat, first guess at the structure, which DFT may not use (20 atoms): 15 s on 4 vCPUs (AMD EPYC).", "r²SCAN+U single point, 10 runs (20 atoms): from 16 s (48 k-points, light settings) to 34 s (36 k-points, spin-polarised) on 4 vCPUs (AMD EPYC), summing to 4.2 min.", "r²SCAN+U single point, 13 runs (spin-polarised): from 15 s (20 atoms, 48 k-points, light settings) to 65 s (40 atoms, 80 k-points) on 16 vCPUs (AMD EPYC), summing to 6.7 min.", "r²SCAN+U search for the lowest filling of the orbitals, 3 runs (20 atoms, 8 k-points, spin-polarised, light settings): 14 to 61 s each on 4 vCPUs (AMD EPYC), summing to 2.3 min.", "r²SCAN+U relaxation, 2 runs (20 atoms, spin-polarised): 31 s (36 k-points, 6 steps) and 39 s (72 k-points, 7 steps) on 16 vCPUs (AMD EPYC).", "r²SCAN+U single point with band energies, 3 runs (20 atoms, spin-polarised): from 18 s (48 k-points, bands at 15 k-points) to 56 s (160 k-points, bands at 91 k-points) on 16 vCPUs (AMD EPYC), summing to 1.7 min.", "r²SCAN+U+SOC single point with band energies, 2 runs (20 atoms, 48 k-points): 2.9 min (bands at 15 k-points) and 7.8 min (with a search for the band edges over many further k-points) on 16 vCPUs (AMD EPYC).", "Together these used 5.8 vCPU-hours."]}}